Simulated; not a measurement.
{"formula": "C10H14B2CdCl4N2O4", "space_group": "P-1", "property": "Bader charges", "method": {"name": "r²SCAN+rVV10, with Bader's analysis of the density", "program": "our DFT code", "known_error": "In our tests on over 100 crystals, our DFT code's and VASP's mean charges of an element differed by 0.01 e in the median, and by about 0.3 e at most, in perchlorates, where our DFT code's match a calculation with all the electrons."}, "notes": ["Sites are numbered by element in the order of the structure's list, and are given only where an element's atoms differ by 0.05 e or more.", "A Bader charge is not an oxidation state: in a salt it's usually smaller, and in an alloy it also counts how the atoms share the space.", "Our own script averages the atoms' charges, and gives any maximum of the density on a bond between two like atoms of a non-metal or metalloid to those atoms.", "The remaining notes are on the crystal's structure and ground state.", "The gap in r²SCAN+rVV10 is typically 20 to 30% too narrow, by our tests."], "values": {"mean_charges_e": {"N": -1.36, "H": 0.34, "Cd": 1.23, "B": 2.31, "C": 0.07, "O": -1.45, "Cl": -0.7}, "charges_of_unlike_sites_e": {"H1": 0.63, "H2": 0.64, "H3": 0.1, "H4": 0.15, "H5": 0.52, "H6": 0.18, "H7": 0.16, "C1": -0.6, "C2": 0.0, "C3": 0.0, "C4": 0.48, "C5": 0.48, "Cl1": -0.73, "Cl2": -0.67}, "mean_basin_volumes_Å3": {"N": 12.7, "H": 3.9, "Cd": 15.7, "B": 2.0, "C": 10.8, "O": 18.2, "Cl": 30.4}}, "structure": {"cell": {"a": 3.756, "b": 7.839, "c": 14.106, "alpha": 84.73, "beta": 81.66, "gamma": 79.11}, "sites": [["N", "2i", 0.4742, 0.3855, 0.7794], ["H", "2i", 0.0525, 0.0433, 0.3113], ["H", "2i", 0.1099, 0.1098, 0.5451], ["H", "2i", 0.3062, 0.5107, 0.4519], ["H", "2i", 0.3257, 0.2248, 0.2034], ["H", "2i", 0.399, 0.2821, 0.8232], ["H", "2i", 0.4707, 0.5243, 0.897], ["H", "2i", 0.5124, 0.7512, 0.3394], ["Cd", "1a", 0, 0, 0], ["B", "2i", 0.1851, 0.1916, 0.409], ["C", "2i", 0.3037, 0.345, 0.3378], ["C", "2i", 0.3574, 0.4962, 0.3755], ["C", "2i", 0.3621, 0.3369, 0.2381], ["C", "2i", 0.4678, 0.6306, 0.3156], ["C", "2i", 0.4767, 0.4737, 0.1805], ["O", "2i", 0.0696, 0.0523, 0.3799], ["O", "2i", 0.198, 0.2047, 0.5034], ["Cl", "2i", 0.0953, 0.0449, 0.8088], ["Cl", "2i", 0.3858, 0.2373, 0.0027]], "relaxed_in": "r²SCAN+rVV10", "starting_structure": "a measured one from the Crystallography Open Database"}, "ground_state": {"method": "r²SCAN+rVV10", "program": "our DFT code", "energy_above_hull_meV_per_atom": 184, "magnetic_order": "none"}, "run_times": {"this_property": ["Our DFT code, r²SCAN+rVV10 single point with Bader charges (37 atoms, 108 k-points): 31 s on 16 vCPUs (AMD EPYC)."]}}